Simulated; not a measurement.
{"series": "Scattering at PtSi(010), with adsorbed oxygen", "what_changes": "its amount", "about": "These values are gathered from the members' own records, and the series may have further members that aren't given here. A pair of members is compared in the methods that have both. The methods disagree on it if two put it in opposite orders, each by more than any stated margin, and it's otherwise too close to tell if one is within that margin. Signs are counted likewise. A percentage is null where the mean size is within the margin. Agreement between methods doesn't show that they're right.", "quantities": [{"quantity": "drift_lost", "methods_and_checks": ["Plane-wave PAW DFT in the DFT code gave the probabilities with which the face reflects each Bloch state at the Fermi level of a half-infinite crystal into each other one. Boltzmann's equation then gave what that costs a current along the face, with the crystal's own band velocities and one mean free path for all states. Nothing is fitted. Structures were relaxed in r²SCAN (with rVV10 under a sheet), in cells about 1 nm wide, but for steps and ordered layers. A learned potential first relaxed any defects and roughness, and annealed or melted any cover that was laid at random, which may have ordered. All methods share those structures. Faces and their endings were chosen by their geometry, and not by their energies. drift_lost is 0 for a face that keeps every electron's velocity along it, and 1 for a diffuse one, and it passes 1 where electrons are turned back. One minus it is the specularity that gives a thick film the same resistivity under Fuchs' boundary condition on this crystal's own Fermi surface. That isn't the one that the free-electron formula would fit, nor the share that keeps its wavevector. The added resistivity times the thickness is for one such face on a film that is much thicker than the mean free path, and doesn't depend on that path. Both are means over the current's directions in the face, unless one is named. A point defect's cross-section is the rise in drift_lost over the flat bare face's, times the area for each defect. The atoms are frozen. Left out are roughness on scales beyond the cell, any conduction by surface states or by a covering layer itself, collisions while an electron lingers at the face, and a thin film's own quantised bands. This method missed its lab check. The main method differed from 14 measured rises in resistivity of thin single-crystal films, of 6 elemental metals, by a factor of 1.8 on average (all too low), with a guessed roughness or cover and the other face diffuse. In the one magnet it was over fourfold too low. It differed from 12 measured effects of covering or roughening a face by a factor of 2.0 on average, and on differences between one metal's covers did hardly better than predicting none. Nearly all of those measurements are from one laboratory. No compound has a firm check. Earlier calculations of scattering at faces missed too. For adsorbates in eight small cells, a cutoff of 570 eV, a thicker slab and a denser self-consistent mesh each moved drift_lost by at most 1.5%, four times the summed k-points by at most 3% (but one bare face's by 7%), and a deeper and finer relaxation by at most 6%. Cells 1.5 times as wide moved it by at most 3% for four rough faces and by +13% for an oxidised one, and raised four lone adsorbates' cross-sections by 0 to 23%. A smearing of 0.2 eV can itself change a face's reflections. Quantum wave packets, in tight-binding models fitted to DFT, were run on wide unrelaxed films 4 to 10 nm thick, with a lifetime of 15 fs. Their rise over the bulk's resistivity was the following multiple of this model's for the same finite film: 1.07 to 1.4 for rough Cu(111) and Cu(100), 1.4 to 1.6 for rough Rh(111), 1.6 to 2.4 for rough Mo(100), 0.8 to 0.9 for flat Cu(111), 1.2 to 1.3 for flat Rh(111), and 1.6 to 1.9 for flat Mo(100). On flat Cu(100) they gave a rise of 2 to 4%, where this model gives under 0.5%."], "members": [{"member": "flat and bare", "r²SCAN": 0.306, "PBEsol": 0.293, "LAK": 0.319, "PBEsol+SOC": 0.315}, {"member": "one adsorbed O in the cell", "note": "It has one in each 134 Å².", "r²SCAN": 0.708, "PBEsol": 0.686, "LAK": 0.713, "PBEsol+SOC": 0.708}, {"member": "about 8 O atoms on each nm², laid at random and annealed", "note": "Its two samples' drift_lost differs by 0.10.", "r²SCAN": 0.639, "PBEsol": 0.616, "LAK": 0.645, "PBEsol+SOC": 0.639}, {"member": "about 16 O atoms on each nm², laid at random and annealed", "note": "Its own record has a doubt.", "r²SCAN": 0.769, "PBEsol": 0.754, "LAK": 0.769, "PBEsol+SOC": 0.755}], "agreement": {"margin": 0.02, "all methods": {"on_each_member's_sign": {"agree": 4, "disagree": 0}, "on_each_pair's_order": {"agree": 6, "disagree": 0}}, "PBEsol against r²SCAN": {"on_each_member's_sign": {"agree": 4, "disagree": 0}, "on_each_pair's_order": {"agree": 6, "disagree": 0}, "mean_difference": -0.0182, "mean_absolute_difference_as_percent_of_the_mean_size": 3.0, "mean_absolute_difference_in_changes_between_members_as_percent_of_their_mean_size": 2.5}, "LAK against r²SCAN": {"on_each_member's_sign": {"agree": 4, "disagree": 0}, "on_each_pair's_order": {"agree": 6, "disagree": 0}, "mean_difference": 0.006, "mean_absolute_difference_as_percent_of_the_mean_size": 1.0, "mean_absolute_difference_in_changes_between_members_as_percent_of_their_mean_size": 2.7}, "PBEsol+SOC against r²SCAN": {"on_each_member's_sign": {"agree": 4, "disagree": 0}, "on_each_pair's_order": {"agree": 6, "disagree": 0}, "mean_difference": -0.00125, "mean_absolute_difference_as_percent_of_the_mean_size": 0.9, "mean_absolute_difference_in_changes_between_members_as_percent_of_their_mean_size": 4.7}}}]}